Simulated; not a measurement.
{"formula": "BeCN2", "space_group": "I-42d", "property": "point defect", "of": {"defect": "interstitial Li"}, "method": {"name": "r²SCAN supercell at one k-point, searched from several starting structures in PBEsol, corrected for its size, and set against HSE06's band edges", "program": "VASP 6.6.1, with our DFT code for the band edges and the permittivity, and pydefect 0.10.1 for the correction", "known_error": "This sort of defect wasn't checked systematically, but donors' levels deeper than 0.1 eV were 0.4 eV from measured ones on average, and anion vacancies' 0.6 eV; formation energies were 0.5 eV off for Schottky and Frenkel pairs, nearly all in halides, and a like calculation of neutral oxygen vacancies was 0.8 eV off."}, "notes": ["Charges from +1 to −3 were calculated, in a supercell of 128 atoms whose images lie 10.9 Å apart. There, at one mean-value k-point, away from Γ, VASP relaxed twelve defect structures with PBEsol, and then, with r²SCAN, the best at each charge that the defect held. A relaxation stops, often at its first step in the second functional, once it is predicted to gain under 4 meV more in the first or 8 meV in the second, and that gain is counted. One that runs out of steps may have up to 50 meV left. The size correction (after Kumagai and Oba) uses a static permittivity of 5.3 to 9.0 by axis.", "Only its likeliest places were calculated, so a lower one may have been missed. Only the nearest neighbours are listed, so longer bonds may be left out. HSE06 often makes so wide a gap too narrow, by a few tenths of an eV or, in the widest, by over 2 eV, so levels may lie further from one edge or both than is given, and one just inside the true gap may be missed. The edges' error also passes into the formation energies of charged states, and of those with a shallow or localised carrier.", "The remaining notes are on the crystal's structure and ground state.", "The gap in r²SCAN is typically 20 to 30% too narrow, by our tests."], "caution": "Some of these results are doubtful; see the notes after them.", "structure": {"cell": {"a": 7.723, "c": 5.052}, "sites": [["Be", "8d", 0.0525, 0.25, 0.125], ["C", "8d", 0.5625, 0.25, 0.125], ["N", "16e", 0.0708, 0.6977, 0.3977]], "relaxed_in": "r²SCAN", "starting_structure": "a guess, made by putting other elements into another crystal's structure, and relaxing or resizing it with learned potentials"}, "values": {"host_band_gap_eV": 5.8, "stable_charges": null, "transition_levels": [{"charges": "+1/0", "above_valence_band_eV": null, "below_conduction_band_eV": null}], "formation_energy_with_fermi_level_at_valence_band_top_eV": {"+1": -1.25, "0": null}, "formation_energy_with_fermi_level_in_mid_gap_eV": null, "growth_for_these_energies": {"chemical_potentials_from_elements_at_0_K_eV": {"Li": -1.83}, "in_equilibrium_with": ["elemental C", "solid Be₃N₂ from the Materials Project", "solid Li₂CN₂ from the Materials Project"]}, "unpaired_electrons": {"+1": 0, "0": 1}}, "ground_state": {"method": "r²SCAN", "program": "our DFT code", "energy_above_hull_meV_per_atom": 61, "magnetic_order": "none"}, "notes_on_the_results": {"notes": ["Aligned by the mean electrostatic potential, HSE06's valence-band top lies 0.56 eV below r²SCAN's, and its conduction-band bottom 0.34 eV above r²SCAN's, whose gap is 4.90 eV with the supercell's settings. Unless it is said below, a deep level stays put while those edges move, so its depth changes by that edge's shift.", "At a charge of +1, it has 4 N at 1.87 to 2.09 Å, and one Be atom has moved 1.1 Å away from it. At a charge of −1, it has 2 N at 1.91 to 2.12 Å and 2 C at 2.19 to 2.26 Å, and 2 C atoms have moved 0.7 to 0.8 Å off their sites. At a charge of −3, it has 4 N at 2.01 to 2.17 Å, 1 Be at 2.31 Å and 2 C at 2.34 Å, and 4 C atoms have moved 0.7 Å off their sites. At a charge of 0 the defect has the localised electron. 39% of its orbital is on one C, with 36% in all on two N and 6% on one Be nearby. The C's 2 bonds to N, of 1.20 to 1.24 Å, lengthen by between 0.05 and 0.09 Å. The angle between those two bonds closes from 176° to 144°. Farther out, one Li at 4.57 Å moves most, by 0.66 Å.", "By these energies the crystal can't form from N₂ at 1000 K and 1 bar (−1.03 eV for N), so the growth that needs the least of that gas is taken, whether or not it is the best. From its element at 0 K, whatever else that would form, it costs 1.83 eV less.", "The following capture's numbers are only for information, and aren't settled, since the energy of one of its two charges isn't. At a charge of 0 the defect can capture a hole from the valence-band top, which frees 3.46 eV. The atoms then move, by 2.7 amu^½ Å in mass-weighted distance, and give 2.02 eV to phonons, so the emission peaks at 1.44 eV. Of that relaxation, 0.24 eV is the correction for the cell's size, mostly for the ions' polarisation beyond it. The motion and its forces are only those within the cell. By the forces that set off that motion, the phonons' mean energy is 111 meV, and so the Huang–Rhys factor is 18. That makes the band 1.11 eV wide at half its height in the cold, and 1.13 eV at 300 K. The two states' parabolas cross 0.26 eV up, which is the classical barrier to capture without light. Any error in HSE06's gap passes into these energies.", "At a charge of −1 or −3 the defect has more electrons than its kind usually holds. The extra electrons may be trapped on the host's atoms beside it, and no run shows whether they would be lower if trapped far away.", "At a charge of 0 the electron is loosely trapped. In our tests such ones came out up to 1.1 eV deeper than in HSE06, so that charge's energy and levels aren't settled. A charge more negative than 0 would be unusual for this defect, and isn't counted. That charge may be the lowest in mid-gap, so the energy there isn't settled. Whether a charge more negative than 0 is stable isn't known, since that turns on an energy that this method can't give.", "These numbers aren't settled, and are only for information. The charges that came out stable are +1, 0, −1 and −3. With the Fermi level at the valence-band top, the formation energy came out at 2.21 eV at a charge of 0, 6.21 eV at −1, 11.56 eV at −2 and 15.55 eV at −3. A localised carrier's energy is from an orbital of the distorted cell without it, and moves with its band edge from r²SCAN to HSE06. Counted from the valence-band top, the runs put the level (+1/0) at 3.46 eV, the level (0/−1) at 4.00 eV and the level (−1/−3) at 4.67 eV. In mid-gap the formation energy came out at 1.65 eV.", "With the Fermi level less than 1.25 eV above the valence-band top its energy is below zero, so it would form until it had pushed the Fermi level back.", "The remaining notes are on the crystal's structure and ground state.", "The crystal lies 61 meV per atom above another structure of this formula, one from our own calculations in space group Cmc2_1."]}, "run_times": {"this_property": ["Our DFT code, r²SCAN single point (16 atoms, 81 k-points): 6 s on 4 vCPUs (AMD EPYC).", "Our DFT code, HSE06 single point with band energies (16 atoms, 45 k-points, bands at 3 k-points): 34 s on 16 vCPUs (AMD EPYC).", "Our DFT code, r²SCAN single point with band energies (16 atoms, 6×6×6 k-mesh, bands at 4 k-points): 9 s on 4 vCPUs (AMD EPYC).", "Our DFT code, r²SCAN DFPT Γ-point phonons, permittivity and Born charges with their ground state (16 atoms, 81 k-points, further k-points of its own for the field's response): 21 s on 16 vCPUs (AMD EPYC).", "pydefect, finite-size charge corrections, 21 runs: 2 to 4 s each on 4 vCPUs (AMD EPYC), summing to 58 s.", "Its runs, timed or not, include those on the perfect crystal, and any on an element, but not those behind its hull of competing phases."]}}